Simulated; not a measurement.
{"formula": "AlWO4", "space_group": "Cmmm", "property": "thermal expansion", "method": {"name": "the quasi-harmonic approximation to first order (Grüneisen's relation), by finite displacements in r²SCAN+U", "program": "The DFT code for the forces and stresses, with our own scripts for the phonons and their sums", "known_error": "In our test of r²SCAN on 31 insulators without moments, mostly simple and all bonded in three dimensions, which left out unsettled results, the mean coefficient near 300 K was typically 9% from the measured one, and nine in ten were within 20%."}, "notes": ["Wavevectors q are in the reciprocal axes of the conventional cell.", "The values leave out spin–orbit coupling.", "The remaining notes are on the crystal's structure and ground state.", "A measured crystal that otherwise matches it is reported with a distortion to a lower symmetry, which the calculated one lacks.", "The gap in r²SCAN+U may be too narrow, but a U on Mo or W can also open a gap in a crystal that is really a metal.", "The magnetic orders were compared without spin–orbit coupling, which is strong on W, and can change which is lowest.", "r²SCAN+U can choose the wrong magnetic order, or give one to a crystal that really has none.", "A U can give moments to a compound with one d electron that really has none, as it does the metal SrVO₃, and VO₂, whose ions really pair."], "caution": "Some of these results are doubtful; see the notes after them.", "values": {"mean_linear_expansion_at_300_K_1e-6_per_K": null}, "structure": {"cell": {"a": 6.304, "b": 6.469, "c": 2.96}, "sites": [["Al", "2a", 0, 0, 0], ["W", "2c", 0.5, 0, 0.5], ["O", "4h", 0.1973, 0, 0.5], ["O", "4i", 0, 0.2906, 0]], "relaxed_in": "r²SCAN+U (U = 3 eV on W)", "starting_structure": "a calculated one from the Materials Project"}, "ground_state": {"method": "r²SCAN+U", "program": "dft", "energy_above_hull_meV_per_atom": 7, "magnetic_order": "antiferromagnetic"}, "notes_on_the_results": {"notes": ["The expansion isn't settled, since at the wavevectors that were sampled some modes change so steeply with strain that by 300 K the terms which this first-order theory leaves out are large. The mode most at fault lies at 48 cm⁻¹, with 78% of its kinetic energy on W, and has a Grüneisen parameter of −59.5. Taken at face value it gives a mean linear coefficient of −6.8 × 10⁻⁶/K. The numbers that follow may be far off, and aren't counted as results. The phonons are frozen waves at 2 special wavevectors, in supercells of up to 24 atoms, with the crystal pulled and pushed by up to 0.8%. The wavevectors were chosen by the learned potential PET-OMat, which gives 4.6 × 10⁻⁶/K for the mean coefficient at 300 K, on a structure that the potential relaxed and DFT didn't.", "At 300 K the mean linear coefficient is −6.8 × 10⁻⁶/K: 9.2 along a, 56.7 along b and −86.4 along c. The mean coefficient is −8.2 at 200 K. By 400 K its length along an axis has changed by over 1.7%, beyond which this first-order theory isn't trusted. At face value, and if the crystal stays solid, it gives −6.0 at 400 K, −5.5 at 500 K, −5.0 at 700 K, −4.7 at 1000 K, −4.6 at 1300 K and an average of −5.3 from 300 to 1000 K, which isn't counted as a result. The modes and the stiffness are kept as at 0 K, so above 300 K a real crystal's coefficient usually rises further than these do. At 100 K these wavevectors give −9.9, which may be far off, since they stand poorly for the lowest modes.", "At 300 K the coefficient is the mean Grüneisen parameter, −1.73, times the heat capacity, 2.86 J/(K cm³), over three times the bulk modulus, 242.4 GPa by Reuss's bound, all at the volume that zero-point motion gives at 0 K. The first two multiply to the thermal pressure coefficient, by which the pressure rises at fixed volume: −4.96 MPa/K. The full quasi-harmonic approximation, which lets the crystal soften as it swells, runs away by 300 K. Here the full approximation takes each frequency as a straight line in the strain. In our test on seven cubic crystals, a fifth to a third of its rise over the first-order value came from that simplification.", "The lowest third of the modes, at 197 cm⁻¹ on average and with 46% of their kinetic energy on W, have a Grüneisen parameter of −5.96, and add −10.3 × 10⁻⁶/K to the mean coefficient. For the middle third (418 cm⁻¹, 66% on O) those are 1.57 and 2.1, and for the highest (669 cm⁻¹, 91% on O) 1.52 and 1.3. Each parameter may be off by 0.4 or more.", "Modes with a negative Grüneisen parameter, which stiffen as the crystal swells, take 11.3 × 10⁻⁶/K from the mean coefficient, which is more than the rest adds. They lie at 44 cm⁻¹ on average, with 77% of their kinetic energy on W.", "If the cell were held, the thermal pressure would grow by 0.30 along a, 4.18 along b and −14.73 along c, in MPa/K. The compliances that turn that into strain, at the volume of 0 K, are S₁₁ = 1.64, S₂₂ = 3.82, S₃₃ = 5.07, S₁₂ = 0.12, S₁₃ = −0.56 and S₂₃ = −2.76 per TPa.", "Zero-point motion changes the static crystal's volume by +0.61%, and warming to 300 K by a further −0.73%, which makes 10.05 Å³ per atom. That takes the bulk modulus from the static crystal's 248.0 GPa to 240.9. The heat capacity at 300 K is 17.4 J/(K·mol of atoms) at constant volume, and 17.6 at constant pressure.", "The calculated modes' frequencies follow, in cm⁻¹ at the volume of 0 K, with each one's Grüneisen parameter under an even pressure in brackets. At q = (1/2, 1/2, 0), which stands for 50.0% of the zone: 83 (0.29), 145 (1.48), 181 (1.38), 226 (0.61), 236 (0.14), 283 (−0.90), 319 (2.54), 361 (0.96), 416 (1.48), 427 (0.47), 456 (2.58), 533 (0.84), 538 (1.24), 585 (1.08), 612 (2.15), 658 (2.00), 857 (1.52), 862 (1.39). At q = (1/2, 1/2, 1/2), which stands for 50.0% of the zone: 40 (−72), 125 (1.27), 147 (1.43), 266 (−0.35), 311 (0.21), 318 (0.35), 335 (1.59), 358 (0.24), 408 (2.56), 453 (2.46), 483 (1.30), 494 (1.39), 499 (1.34), 558 (1.60), 631 (2.32), 691 (1.88), 741 (1.06), 765 (1.24).", "In DFT the crystal has no imaginary mode at the wavevectors that were calculated for these numbers, near the volume that zero-point motion gives it. It is stable throughout the zone in the learned potential PET-OMat, on a structure that the potential relaxed and DFT didn't. Left out are defects, melting and other changes of phase, and any anharmonicity beyond the modes' shift with strain. The spins are held in their order of 0 K at every temperature, so the change of volume as that order is lost, as in Invar, is left out too, as is their heat capacity. Heat's excitation of an ion's low-lying d or f levels isn't calculated, so where such levels are unequally filled the axes can be far off.", "A separate calculation of its harmonic spectrum, by frozen waves, found no imaginary mode at its own wavevectors.", "The remaining notes are on the crystal's structure and ground state.", "The crystal lies 7 meV per atom above another structure of this formula, a measured one (COD 1544388) in space group C2/m.", "A U works against bonds between atoms of Mo or W, and favours moments in their place. In this crystal, atoms of Mo or W have moments, and their polyhedra share edges or faces. Not all such neighbours really bond. But if these do, their moments, their couplings and the gap may be false, and a form with shorter bonds may be more stable. An oxide may also seem much more stable than it is: of 36 with such moments, the U lowered the energy above the hull in 28, and by over 100 meV per atom in 11."]}, "run_times": {"this_property": ["The learned potential PET-OMat, relaxation, and quasi-harmonic phonons in supercells (6-atom unit cell): 62 s on 4 vCPUs (AMD EPYC).", "r²SCAN+U single point, 26 runs (12 atoms, 192 k-points, spin-polarised): 11 to 24 s each on 4 vCPUs, summing to 6.1 min.", "r²SCAN+U single point, 78 runs (spin-polarised): from 12 s (12 atoms, 210 k-points) to 41 s (24 atoms, 96 k-points) on 16 vCPUs, summing to 23 min.", "Together these used 6.6 vCPU-hours."]}}